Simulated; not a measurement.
{"formula": "Ag5AuSn2", "space_group": "Pbam", "property": "orbital make-up of the electronic states", "method": {"name": "r²SCAN, with Löwdin's projections of the states", "program": "our DFT code", "known_error": "In our tests on 61 crystals, our DFT code and VASP agreed within 0.05 eV on a centre and 1 point on a share nine times in ten, but another choice of orbitals often changes a share by 10 to 60% of itself, and typically moves a centre by 0.1 eV, or by 0.3 for an early metal's d and 0.7 for a metal's p."}, "notes": ["Our DFT code projects the states on free atoms' orbitals, made orthogonal by Löwdin's method, and our own script averages over energy, so counts and shares are approximate.", "A shell's centre is the mean energy of the middle 80% of its filled states, over all its element's atoms, and its marks are the means around their 10% and 90% points. Its count includes its share of the bonds, so a formally empty shell has one too.", "Energies are from the Fermi level, and states are counted down to −12 eV, or −17 for Sn 5s and Sn 5p. A shell may have gaps between its marks, so its centre is a mean and needn't be a level. Weight in a distant band can pull a mark far out, and the centre too.", "Densities of states are of both spins, and are converged to about 5%, except beside narrow peaks and in dips. Those at the Fermi level are averaged over about 0.1 eV, so beside a steep edge they take in its tail.", "The rest of the states lies in shells that aren't named, such as most elements' outer s, or in no orbital, as between the atoms. Most metals' empty p shells aren't projected on, so their neighbours' counts and shares take in part of that weight.", "These states are calculated without spin–orbit coupling, which would split Au 5d and Sn 5p.", "The remaining notes are on the crystal's structure and ground state.", "r²SCAN puts grey tin, the reference for Sn, about 0.1 eV per atom too far below white tin, the metal (against the real difference in Mehl et al., arXiv:2010.07168). So a metal's formation energy can be about 0.1 eV too high for each Sn atom, as our fit to measured intermetallics also finds, with a wide scatter. That changes its energy above the hull only where elemental Sn is a competing phase."], "structure": {"cell": {"a": 6.013, "b": 12.034, "c": 4.172}, "sites": [["Ag", "2a", 0, 0, 0], ["Ag", "4g", 0.0141, 0.2512, 0], ["Ag", "4h", 0.2337, 0.872, 0.5], ["Au", "2c", 0, 0.5, 0], ["Sn", "4h", 0.2371, 0.6219, 0.5]], "relaxed_in": "r²SCAN", "starting_structure": "a calculated one from the Alexandria database"}, "values": {"filled_shells": {"Ag 4d": {"electrons_per_atom": 9.8, "centre_eV": -5.01, "lower_mark_eV": -6.2, "upper_mark_eV": -3.8}, "Au 5d": {"electrons_per_atom": 9.7, "centre_eV": -4.77, "lower_mark_eV": -6.2, "upper_mark_eV": -3.3}, "Sn 5s": {"electrons_per_atom": 1.7, "centre_eV": -7.43, "lower_mark_eV": -9.7, "upper_mark_eV": -1.8}, "Sn 5p": {"electrons_per_atom": 3.1, "centre_eV": -3.48, "lower_mark_eV": -6.5, "upper_mark_eV": -0.5}}, "states_at_the_fermi_level_per_eV_per_atom": 0.33, "mean_states_per_eV_per_atom_in_ranges_from_the_fermi_level": {"−1.5 to 0 eV": 0.34, "−0.3 to 0 eV": 0.32, "0 to 0.3 eV": 0.29, "0 to 1.5 eV": 0.27}, "shares_at_the_fermi_level_percent": {"Sn 5p": 48, "Ag 4d": 11, "Sn 5s": 8, "Au 5d": 4, "the rest": 29}, "states_at_the_fermi_level_per_eV_per_atom_of_its_element": {"Ag 4d": 0.056, "Au 5d": 0.1, "Sn 5s": 0.11, "Sn 5p": 0.63}}, "ground_state": {"method": "r²SCAN", "program": "our DFT code", "energy_above_hull_meV_per_atom": 56, "magnetic_order": "none"}, "notes_on_the_results": {"notes": ["Within 1.5 eV of the Fermi level the density of states, per eV and atom and averaged over about 0.1 eV, is highest (0.39) at −1.30 eV. Within 1.5 eV of the Fermi level it is lowest (0.24) at the upper end of that range."]}, "run_times": {"this_property": ["Our DFT code, r²SCAN single point with density of states (16 atoms, 162 k-points, 1,056-point k-mesh for the density of states): 1.8 min on 16 vCPUs (Intel Xeon)."]}}